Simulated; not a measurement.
{"formula": "HfAu5", "space_group": "C2/m", "property": "optical response and colour of a metal", "method": {"name": "r²SCAN", "program": "dft", "known_error": "In our tests on 21 metals, its reflectance near 633 nm missed the measured one by 4 percentage points in the median, but by 19 to 28 in copper, TiN and AuAl₂, and in an earlier test by 38 in VN."}, "notes": ["The spectrum is that of independent particles, without local fields or spin–orbit coupling. The free electrons' damping isn't calculated, but taken as 0.1 eV. The transitions between bands are smeared by 0.1 eV, and their lifetimes, which would smooth peaks and dips, are left out.", "A reflectance is a flat surface's at normal incidence, and the colour is that of its mirror reflection in daylight. They and ε are means over polarisations. The film is free-standing and has that mean ε, and the sunlight is AM1.5G. The sphere is far smaller than the wavelength, and a value for a range is a mean over photon energy. The dip is the lowest clear local minimum from 390 to 750 nm, and its place is only rough.", "r²SCAN puts the filled d bands of Au too high, so any transitions from them begin too low, in a true metal by some tenths of an eV.", "The lowest plasmon is taken as the first energy at which ε₁ rises through zero with an ε₂ under 2, or under 5 if that zero is sharp. The strongest peak of energy loss can lie far higher. Over 8 eV ε₁ often grazes zero, so the plasmon can be many eV wide, and another zero could have counted. Its energy hasn't been tested against measurement."], "values": {"unscreened_plasma_energy_of_free_electrons_eV": 5.16, "least_unscreened_plasma_energy_over_polarisations_eV": 4.65, "polarisation_of_plasmon_and_onset": "in the direction in which the crystal conducts best", "lowest_plasmon_eV": 11.02, "interband_onset_eV": null, "reflectance_percent": {"450 nm": 45, "550 nm": 47, "633 nm": 51, "650 nm": 52}, "permittivity_at_633_nm": {"ε1": 0.82, "ε2": 15}, "dip_in_reflectance": {"wavelength_nm": 500, "reflectance_percent": 45}, "interband_ε2": {"0.5 eV": 37, "0.75 eV": 34, "1 eV": 28, "1.25 eV": 24, "1.5 eV": 17, "2 eV": 15, "3 eV": 16, "5 eV": 7.9}, "colour_CIELAB": {"L*": 74, "a*": 3, "b*": 2, "C*": 4}, "sunlight_absorbed_by_an_opaque_piece_percent": 43, "daylight_through_a_10_nm_film_percent": 30, "width_of_hyperbolic_range_eV": 0.0, "absorption_of_a_small_sphere_in_water_um2_per_um3": {"400 to 700 nm": 15, "700 to 1350 nm": 6.2}, "mean_interband_ε2_from_800_to_2500_nm": 27}, "structure": {"cell": {"a": 9.264, "b": 3.925, "c": 6.234, "beta": 107.13}, "sites": [["Hf", "2a", 0, 0, 0], ["Au", "2c", 0, 0, 0.5], ["Au", "4i", 0.3296, 0, 0.1627], ["Au", "4i", 0.3438, 0, 0.6743]], "relaxed_in": "r²SCAN", "starting_structure": "a calculated one from the Alexandria database"}, "ground_state": {"method": "r²SCAN", "program": "dft", "energy_above_hull_meV_per_atom": 64, "magnetic_order": "none"}, "notes_on_the_results": {"notes": ["The free electrons' plasma energy is 5.16 eV (5.8 nearly perpendicular to the ab plane, 4.9 along b and 4.6 at 6° from a). The plasmon is given for light polarised in the direction in which the crystal conducts best. That polarisation's ε₁ first rises through zero at 2.33 eV, but with an ε₂ of 10 that is too damped to count as a plasmon. The lowest zero that is sharp, or has little loss, is the plasmon at 11.02 eV.", "For light polarised in the direction in which the crystal conducts best, the ε₂ of the transitions between bands is already over 1 at 0.3 eV, the lowest energy that is looked at, so no onset is given. A clear window, in which it stays under 1 just above the plasmon, is looked for only where the plasmon lies under 5 eV.", "At 633 nm, by axis, ε is −4.6 + 13i nearly perpendicular to the ab plane, −2.0 + 16i along b and 9.1 + 17i at 5° from a. Depending on the polarisation, the reflectance runs from 46 to 54%, a contrast of 8 points.", "The absorption of a small sphere of it in water has no strong, clear peak between 0.5 and 5 eV, but rises to 62 μm² per μm³ by 5 eV. The sphere's plasmon needs ε₁ near −3.5 and a small ε₂.", "From 1.12 eV to 2.33 eV, ε₁ is negative for one polarisation and positive for another, and that is the widest of several such stretches. But to count as hyperbolic it has to be larger in size than ε₂ in both, and no such range is 0.05 eV wide. Within that stretch it comes nearest at 1.63 eV, where ε is −8.8 + 15i perpendicular to the ab plane and 8.8 + 15i along a."]}, "run_times": {"this_property": ["r²SCAN single point with independent-particle optics (6 atoms, 576 k-points, 100 bands, k·p interpolation between the k-points): 83 s on 4 vCPUs (AMD EPYC)."]}}